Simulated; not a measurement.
{"formula": "YNi4P2", "space_group": "P4_2/mnm", "property": "electric field gradients and quadrupole couplings", "method": {"name": "r²SCAN", "program": "our DFT code", "known_error": "In our tests on 74 crystals, 83 quadrupole couplings of various elements lay typically 10% from the measured ones, and within 25% four times in five, though small ones can be far off."}, "notes": ["The gradients are for atoms at rest. Vzz is the tensor's principal value of largest size. A coupling is the size of eQVzz/h, for the isotope's tabulated quadrupole moment Q (Stone, IAEA, INDC(NDS)-0833, 2021).", "The gradient at Ni is less sure than the known error says. In our repeats of gradients over 0.3 × 10²¹ V/m² that passed our other checks, our DFT code's and VASP's sizes differed by over a quarter at 17 of 48 sites of Ni and 12 of 44 of Ir, against 4% of all others."], "caution": "Some of these results are doubtful; see the notes after them.", "structure": {"cell": {"a": 7.067, "c": 3.568}, "sites": [["Y", "2a", 0, 0, 0], ["Ni", "8i", 0.1633, 0.584, 0], ["P", "4f", 0.2791, 0.2791, 0]], "relaxed_in": "r²SCAN", "starting_structure": "a calculated one from the Materials Project"}, "values": {"sites": {"Y": {"Vzz_1e21_V_per_m2": -3.61, "asymmetry": 0.16}, "Ni": {"Vzz_1e21_V_per_m2": -1.6, "asymmetry": 0.26, "Vzz_axis": "at right angles to c", "isotope": "61Ni", "quadrupole_coupling_size_MHz": 6.27, "highest_NQR_line_MHz": 3.17}, "P": {"Vzz_1e21_V_per_m2": 2.56, "asymmetry": 0.73}}}, "ground_state": {"method": "r²SCAN", "program": "our DFT code", "energy_above_hull_meV_per_atom": 9, "magnetic_order": "none"}, "notes_on_the_results": {"notes": ["By Löwdin's projections, Ni's d orbitals hold 8.88 electrons, and dxy + dx²−y² − (dxz + dyz)/2 − dz² is −0.10, with z along the axis of Vzz. These counts move charge from anions to cations, so they compare only between sites with like neighbours, and to about 0.03 electron. A positive imbalance makes Vzz more positive, but uneven p orbitals, which aren't counted, often outweigh it.", "At Y and P, a coarser mesh of k-points may change the gradient by up to a quarter, or by 0.04 × 10²¹ V/m² where it is small."]}, "run_times": {"this_property": ["Our DFT code, r²SCAN single point with electric field gradients (14 atoms, 1,078 k-points): 10 s on 16 vCPUs (AMD EPYC).", "Our DFT code, r²SCAN single point with electric field gradients (14 atoms, 504 k-points): 23 s on 4 vCPUs (AMD EPYC).", "Our DFT code, r²SCAN single point (14 atoms, 504 k-points): 38 s on 4 vCPUs (AMD EPYC).", "Together these used 6.7 vCPU-minutes."]}}